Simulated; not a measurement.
{"formula": "ScZrCSe", "space_group": "P6_3mc", "property": "plasma frequency and Fermi velocity", "method": {"name": "r²SCAN", "program": "The DFT code and BoltzTraP2 26.3.1", "known_error": "In our tests on 28 metals, its plasma frequencies missed the measured ones by 13% in the median and were mostly too high, most of all in the magnets Fe and FeSn, at 1.7 and 2.6 times the measured."}, "notes": ["BoltzTraP2 interpolated the bands from 160 irreducible k-points. The sums over the Fermi surface are at 300 K, without spin–orbit coupling. The plasma frequency is Drude's, unscreened. All electrons are taken to have one mean free path λ, which isn't calculated. Correlations that make electrons heavier are left out."], "values": {"plasma_frequency_eV": 3.57, "rms_fermi_velocity_1e5_m_per_s": 4.22, "resistivity_times_mean_free_path_1e-16_ohm_m2": 16.8, "lowest_plasma_frequency_eV": 1.22, "highest_plasma_frequency_eV": 4.29, "resistivity_times_mean_free_path_along_best_axis_1e-16_ohm_m2": 11.7, "resistivity_times_mean_free_path_along_worst_axis_1e-16_ohm_m2": 129}, "structure": {"cell": {"a": 3.486, "c": 12.466}, "sites": [["Sc", "2b", "1/3", "2/3", 0], ["Zr", "2b", "1/3", "2/3", 0.3053], ["C", "2a", 0, 0, 0.4003], ["Se", "2b", "1/3", "2/3", 0.6519]], "relaxed_in": "r²SCAN", "starting_structure": "a calculated one from the Open Quantum Materials Database"}, "ground_state": {"method": "r²SCAN", "program": "dft", "energy_above_hull_meV_per_atom": 45, "magnetic_order": "none"}, "notes_on_the_results": {"notes": ["The plasma frequency is 4.29 eV in the ab plane and 1.22 along c, with a root mean square of 3.57. On their own k-mesh, these sums have 0.45 states per eV and atom at the Fermi level.", "The resistivity times λ is 11.7 × 10⁻¹⁶ Ω m² in the ab plane and 129 along c, with a harmonic mean of 16.8."]}, "run_times": {"this_property": ["r²SCAN single point with band energies, 2 runs (8 atoms, 484 k-points): 25 s (bands at 63 k-points) and 38 s (bands at 160 k-points) on 4 vCPUs (Intel Xeon).", "r²SCAN single point with band energies (8 atoms, 484 k-points, bands at 320 k-points): 16 s on 16 vCPUs (Intel Xeon).", "BoltzTraP2, band interpolation and Boltzmann transport, 2 runs (8 atoms): 3 s (2 bands, 63 irreducible k-points) and 4 s (3 bands, 160 irreducible k-points) on 4 vCPUs (Intel Xeon).", "Together these used 8.9 vCPU-minutes."]}}